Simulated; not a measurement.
{"formula": "Sr4MnTaO8", "space_group": "Cmmm", "property": "lattice thermal conductivity", "of": {"temperature_K": 300}, "method": {"name": "harmonic phonons by finite displacements in r²SCAN+U", "program": "Our DFT code for the forces and phonopy 4.13 for the interpolation, with our own scripts for the force constants and sums", "known_error": "In our tests of r²SCAN, 11 of 136 crystals with a measured structure had an imaginary mode, and in 7 crystals whose lowest mode was at 20i to 73i cm⁻¹, VASP's lay within 9 cm⁻¹ of it."}, "notes": ["Its magnetic state has less symmetry than its space group, as has any distortion that comes with it, which can split modes, and where it makes two kinds of one named point, the softer is listed.", "Wavevectors q are in the reciprocal axes of the conventional cell.", "The values leave out spin–orbit coupling.", "The remaining notes are on the crystal's structure and ground state.", "In our tests on oxides, the gap in r²SCAN with a U missed measured ones by 0.5 eV on average, and was about as often too wide as too narrow.", "r²SCAN+U can choose the wrong magnetic order, or give one to a crystal that really has none."], "caution": "Some of these results are doubtful; see the notes after them.", "structure": {"cell": {"a": 5.663, "b": 12.419, "c": 5.65}, "sites": [["Sr", "4i", 0, 0.3537, 0], ["Sr", "4j", 0, 0.1425, 0.5], ["Mn", "2a", 0, 0, 0], ["Ta", "2c", 0.5, 0, 0.5], ["O", "4i", 0, 0.1566, 0], ["O", "4j", 0, 0.3376, 0.5], ["O", "8o", 0.2557, 0, 0.2554]], "relaxed_in": "r²SCAN+U (U = 1.7 eV on Mn)", "starting_structure": "a guess, made by putting other elements into another crystal's structure, and relaxing or resizing it with learned potentials"}, "values": {"conductivity_W_per_m_K": null}, "ground_state": {"method": "r²SCAN+U", "program": "our DFT code", "energy_above_hull_meV_per_atom": 0, "magnetic_order": "antiferromagnetic"}, "notes_on_the_results": {"notes": ["No conductivity was calculated, since the Boltzmann equation needs every phonon to be real.", "There are imaginary modes at 6 of the 8 wavevectors that were calculated. The lowest calculated mode is 94i cm⁻¹ at q = (0, 0, 1/2). It has 61% of its kinetic energy on O and 31% on Ta, and moves the atoms mostly along a. O moves furthest. So the crystal would distort at 0 K, unless zero-point motion prevents it. Heat can make such a structure stable, which harmonic phonons can't show."]}, "run_times": {"this_property": ["Our DFT code, r²SCAN+U single point, 119 runs (spin-polarised): from 34 s (28 atoms, 64 k-points) to 2.0 min (56 atoms, 32 k-points) on 16 vCPUs (AMD EPYC), summing to 2.4 h.", "Our DFT code, PBEsol+U single point, 2 runs (28 atoms, 24 k-points, spin-polarised): 29 to 36 s each on 4 vCPUs (AMD EPYC).", "Our DFT code, PBEsol+U single point, 2 runs (28 atoms, spin-polarised): 20 s (120 k-points) and 29 s (144 k-points) on 16 vCPUs (AMD EPYC).", "Our DFT code, PBEsol+U search for the lowest filling of the orbitals (28 atoms, 12 k-points, spin-polarised, light settings): 14 s on 4 vCPUs (AMD EPYC).", "Our DFT code, PBEsol+U relaxation (28 atoms, 60 k-points, spin-polarised, 6 steps): 32 s on 16 vCPUs (AMD EPYC).", "Our DFT code, PBEsol+U single point with band energies, 3 runs (28 atoms, 120 k-points, spin-polarised): from 33 s (bands at 34 k-points) to 49 s (bands at 105 k-points) on 16 vCPUs (AMD EPYC), summing to 2.0 min.", "Our DFT code, PBEsol+U DFPT permittivity and Born charges with their ground state (28 atoms, 60 k-points, further k-points of its own for the field's response, spin-polarised): 2.7 min on 16 vCPUs (AMD EPYC).", "phonopy, phonon spectrum and thermal properties from given force constants (14 atoms): 4 s on 4 vCPUs (AMD EPYC).", "phonopy, phonon density of states from given force constants (14 atoms): 2 s on 4 vCPUs (AMD EPYC).", "Together these used 41 vCPU-hours."]}}